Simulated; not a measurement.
{"material": "amorphous Hf₀.₈B₀.₂O₁.₉ on GaN", "family": "amorphous insulators on GaN and silicon carbide", "design": {"channel": "GaN", "host": "Hf", "guest": "B", "share": 0.2, "nitrogen": 0}, "what": "one cell of amorphous Hf₀.₈B₀.₂O₁.₉", "formula": "Hf32B8O76", "method": "Quenched from the melt with the learned potential PET-MAD, which also gave the vibrations, and relaxed with its cell in r²SCAN (our DFT code). The gap with vibrations is from one snapshot, so its difference from the gap at rest is noisy. A gap is at Γ. It passes over one filled level for every 20 anions, and up to as many empty ones that are spread over fewer than ten atoms. The optical permittivity is from r²SCAN in VASP.", "check_against_measurements": {"summary": "Barriers for holes were compared with 18 photoemission values from three groups, mostly of simple oxides on GaN. A change of insulator within one group's values was 0.63 eV off, against 1.03 eV for predicting no change, but among the metal oxides alone it was hardly better than predicting no change. Barriers for electrons failed the same check (1.6 eV off, no better than no change), and oxynitrides, the interface's own dipole and the other properties are unchecked.", "properties": {"barrier for holes": {"bar": "missed, with an error in a change of 0.63 eV, where 0.5 was allowed and predicting no change gives 1.03", "least_change_taken_as_resolved": "0.65 eV"}}, "failed": {"barrier for electrons": "an error in a change of 1.63 eV, against a bar of 0.50 and 1.60 for predicting no change"}}, "known_limit": "Against 12 measured cases on GaN and SiC, ten of this method's conduction edges were within about 0.8 eV, as often high as low. MgO's was about 3 eV too low, and that of an oxide of Al and Ti 1.5 eV too high. So a change in the barrier for electrons between insulators was no better than predicting none.", "caveats": ["By our own rule, a cell is partly crystallised if its cations' strongest Bragg peak is over half a perfect crystal's. Glassy ones have 0.15 to 0.4 of it, and some lie between.", "The hybrid's gaps of these glasses can miss those of real films by about 2 eV either way. Silica's is 9.9 eV against a measured 8.9 (Afanas'ev and Stesmans, 2000), and MgO's barriers on GaN are 2.3 eV for holes and 0.1 for electrons, against a measured 1.2 and 2.8 (Supardan and colleagues, 2019)."], "quench_ps": 14.1, "partly_crystallised": false, "density_g_cm3": 7.917, "optical_permittivity_zz": 3.861, "gap_ev": {"r2scan": 4.599, "hse06": 5.727, "dielectric_dependent_pbe0": 6.584, "dielectric_dependent_pbe0_with_vibrations": 6.06}, "cations": {"B": {"anions_around": 3.25, "median_bond_angstrom": 1.392}, "Hf": {"anions_around": 6.562, "median_bond_angstrom": 2.116}}, "largest_force_left_ev_angstrom": 0.682, "structure_from_learned_potential": {"lattice_angstrom": [[11.444, 0.0, 0.0], [0.0, 11.444, 0.0], [0.0, 0.0, 11.444]], "sites_fractional": [["B", 0.6393, 0.1819, 0.3049], ["O", 0.3791, 0.0669, 0.6708], ["O", 0.0048, 0.5144, 0.6581], ["O", 0.4924, 0.5345, 0.6459], ["O", 0.2943, 0.537, 0.4406], ["O", 0.079, 0.2952, 0.3148], ["Hf", 0.7181, 0.7342, 0.1141], ["B", 0.5729, 0.6013, 0.5889], ["O", 0.2062, 0.7229, 0.3681], ["Hf", 0.6846, 0.745, 0.4201], ["O", 0.3236, 0.553, 0.8019], ["O", 0.4052, 0.3017, 0.7724], ["Hf", 0.0735, 0.5652, 0.069], ["Hf", 0.7168, 0.5988, 0.8273], ["O", 0.632, 0.1075, 0.2096], ["O", 0.6747, 0.2922, 0.3074], ["O", 0.9218, 0.2723, 0.8464], ["Hf", 0.2392, 0.0365, 0.4202], ["O", 0.8517, 0.1388, 0.4226], ["O", 0.6602, 0.6589, 0.6491], ["Hf", 0.3935, 0.6748, 0.355], ["B", 0.676, 0.2075, 0.9102], ["O", 0.6123, 0.1274, 0.4111], ["O", 0.9838, 0.7496, 0.6049], ["B", 0.6585, 0.3334, 0.73], ["Hf", 0.9747, 0.672, 0.7611], ["O", 0.8342, 0.4232, 0.4157], ["O", 0.0126, 0.0899, 0.6476], ["O", 0.9477, 0.0284, 0.8805], ["O", 0.8636, 0.2511, 0.606], ["O", 0.4447, 0.5472, 0.2577], ["O", 0.3821, 0.7069, 0.9633], ["O", 0.5492, 0.6256, 0.8734], ["O", 0.2095, 0.189, 0.5088], ["Hf", 0.2841, 0.2248, 0.6784], ["Hf", 0.4559, 0.4495, 0.8578], ["O", 0.7605, 0.6286, 0.9948], ["O", 0.3622, 0.7296, 0.54], ["O", 0.9278, 0.9771, 0.2189], ["Hf", 0.1547, 0.7793, 0.2109], ["Hf", 0.7443, 0.2866, 0.4734], ["O", 0.3221, 0.3373, 0.3085], ["Hf", 0.236, 0.2454, 0.9433], ["O", 0.8111, 0.7494, 0.7787], ["O", 0.0565, 0.0619, 0.3892], ["O", 0.2792, 0.1358, 0.2761], ["Hf", 0.1116, 0.9643, 0.8905], ["B", 0.4919, 0.6444, 0.9832], ["O", 0.406, 0.9781, 0.4362], ["O", 0.1837, 0.6644, 0.6704], ["B", 0.909, 0.7723, 0.5073], ["Hf", 0.2001, 0.3885, 0.4273], ["Hf", 0.0059, 0.1895, 0.5105], ["Hf", 0.8691, 0.0269, 0.0424], ["O", 0.6485, 0.3343, 0.6133], ["Hf", 0.0163, 0.4059, 0.8218], ["O", 0.5345, 0.7872, 0.3196], ["O", 0.3345, 0.3798, 0.9791], ["Hf", 0.5166, 0.1192, 0.067], ["Hf", 0.8798, 0.9699, 0.3816], ["Hf", 0.3709, 0.4405, 0.1502], ["O", 0.0519, 0.5317, 0.4478], ["Hf", 0.8994, 0.5566, 0.3277], ["O", 0.2818, 0.3844, 0.5895], ["O", 0.5867, 0.867, 0.5282], ["O", 0.0705, 0.3923, 0.9932], ["O", 0.81, 0.8536, 0.5282], ["O", 0.0873, 0.5846, 0.8802], ["O", 0.3131, 0.8477, 0.7599], ["O", 0.9326, 0.1753, 0.1335], ["O", 0.2159, 0.9183, 0.5495], ["O", 0.1551, 0.201, 0.0917], ["O", 0.2137, 0.0934, 0.8233], ["O", 0.6355, 0.4302, 0.8], ["O", 0.7537, 0.6531, 0.2678], ["O", 0.7406, 0.1207, 0.9607], ["Hf", 0.8729, 0.1364, 0.746], ["O", 0.0633, 0.9713, 0.058], ["O", 0.5286, 0.9018, 0.7409], ["Hf", 0.4121, 0.8494, 0.0753], ["Hf", 0.1484, 0.7645, 0.5256], ["O", 0.9911, 0.8309, 0.4253], ["O", 0.1854, 0.9409, 0.2657], ["O", 0.8518, 0.6698, 0.4606], ["O", 0.5647, 0.619, 0.4699], ["O", 0.512, 0.9677, 0.9702], ["O", 0.8769, 0.5268, 0.8232], ["O", 0.7242, 0.9004, 0.3242], ["O", 0.6964, 0.2327, 0.7913], ["O", 0.4756, 0.5262, 0.0278], ["O", 0.5847, 0.2539, 0.969], ["O", 0.078, 0.8063, 0.83], ["O", 0.2017, 0.4907, 0.1585], ["O", 0.1643, 0.3082, 0.7874], ["Hf", 0.0215, 0.3187, 0.1525], ["Hf", 0.3232, 0.5574, 0.6178], ["O", 0.1623, 0.7149, 0.0416], ["O", 0.7584, 0.0112, 0.71], ["O", 0.2786, 0.9115, 0.9692], ["O", 0.3738, 0.1371, 0.9615], ["Hf", 0.4133, 0.893, 0.6003], ["O", 0.5506, 0.7288, 0.0663], ["Hf", 0.6921, 0.8627, 0.6809], ["Hf", 0.3891, 0.9936, 0.8399], ["Hf", 0.2389, 0.7081, 0.8576], ["B", 0.0271, 0.4725, 0.551], ["O", 0.0589, 0.3561, 0.5453], ["O", 0.7801, 0.8823, 0.0584], ["O", 0.4545, 0.9821, 0.1878], ["O", 0.332, 0.7576, 0.2014], ["B", 0.3401, 0.233, 0.2518], ["O", 0.9388, 0.4705, 0.1699], ["O", 0.0161, 0.668, 0.2136], ["Hf", 0.5546, 0.9706, 0.3339], ["Hf", 0.0859, 0.0722, 0.2033], ["O", 0.4209, 0.2484, 0.1639]]}, "structure_after_r2scan": {"lattice_angstrom": [[11.167, -0.192, -0.023], [-0.192, 11.459, 0.183], [-0.023, 0.183, 11.503]], "sites_fractional": [["B", 0.6745, 0.1898, 0.2651], ["O", 0.354, 0.0548, 0.677], ["O", 0.0496, 0.4684, 0.6575], ["O", 0.4636, 0.5324, 0.6297], ["O", 0.2832, 0.5249, 0.4455], ["O", 0.0779, 0.2353, 0.3163], ["Hf", 0.7832, 0.7392, 0.1131], ["B", 0.5427, 0.6006, 0.5706], ["O", 0.1813, 0.7127, 0.3456], ["Hf", 0.6722, 0.7448, 0.4173], ["O", 0.3252, 0.5502, 0.8143], ["O", 0.3733, 0.2913, 0.798], ["Hf", 0.0087, 0.5927, 0.0511], ["Hf", 0.7093, 0.5977, 0.7812], ["O", 0.6923, 0.1203, 0.1704], ["O", 0.7103, 0.3002, 0.2783], ["O", 0.889, 0.2939, 0.8431], ["Hf", 0.2324, 0.032, 0.4325], ["O", 0.8465, 0.1412, 0.4185], ["O", 0.6359, 0.6581, 0.6281], ["Hf", 0.367, 0.6751, 0.3511], ["B", 0.6494, 0.2227, 0.8881], ["O", 0.6139, 0.1389, 0.3671], ["O", 0.9763, 0.7706, 0.6032], ["B", 0.6391, 0.33, 0.7033], ["Hf", 0.984, 0.6845, 0.7555], ["O", 0.8217, 0.435, 0.4216], ["O", 0.0518, 0.1505, 0.6647], ["O", 0.9418, 0.0559, 0.9081], ["O", 0.8641, 0.2537, 0.5936], ["O", 0.4176, 0.563, 0.242], ["O", 0.4103, 0.6966, 0.99], ["O", 0.571, 0.615, 0.8818], ["O", 0.2148, 0.1911, 0.5045], ["Hf", 0.2452, 0.2045, 0.6876], ["Hf", 0.4573, 0.4355, 0.8721], ["O", 0.8476, 0.64, 0.9915], ["O", 0.3362, 0.7255, 0.5299], ["O", 0.9239, 0.0087, 0.2228], ["Hf", 0.1419, 0.8012, 0.193], ["Hf", 0.738, 0.2835, 0.4589], ["O", 0.4009, 0.3142, 0.3365], ["Hf", 0.2591, 0.2341, 0.9448], ["O", 0.7948, 0.7574, 0.7643], ["O", 0.044, 0.0391, 0.4379], ["O", 0.2968, 0.1351, 0.289], ["Hf", 0.0976, 0.9619, 0.9156], ["B", 0.5228, 0.6298, 0.9969], ["O", 0.4012, 0.9769, 0.4443], ["O", 0.1599, 0.6662, 0.6709], ["B", 0.8941, 0.7726, 0.5078], ["Hf", 0.2384, 0.361, 0.4097], ["Hf", 0.0075, 0.201, 0.4953], ["Hf", 0.8364, 0.0717, 0.0618], ["O", 0.6291, 0.3246, 0.5872], ["Hf", 0.0154, 0.4127, 0.8292], ["O", 0.5209, 0.7887, 0.2991], ["O", 0.3292, 0.3834, 0.0017], ["Hf", 0.5356, 0.1064, 0.0564], ["Hf", 0.8794, 0.9723, 0.3836], ["Hf", 0.396, 0.4192, 0.1637], ["O", 0.0319, 0.5777, 0.4767], ["Hf", 0.895, 0.5715, 0.3498], ["O", 0.2661, 0.3691, 0.6031], ["O", 0.5758, 0.8677, 0.5209], ["O", 0.034, 0.4203, 0.0086], ["O", 0.8023, 0.8611, 0.5244], ["O", 0.0828, 0.5885, 0.8755], ["O", 0.3282, 0.8164, 0.7613], ["O", 0.9469, 0.2006, 0.1212], ["O", 0.2086, 0.9042, 0.5538], ["O", 0.168, 0.205, 0.0916], ["O", 0.2065, 0.0831, 0.8405], ["O", 0.6206, 0.43, 0.7648], ["O", 0.7534, 0.6633, 0.2763], ["O", 0.6976, 0.1263, 0.9481], ["Hf", 0.8877, 0.1555, 0.748], ["O", 0.0906, 0.9527, 0.0856], ["O", 0.5311, 0.9141, 0.7357], ["Hf", 0.4709, 0.8208, 0.1125], ["Hf", 0.1352, 0.7497, 0.5114], ["O", 0.9693, 0.8104, 0.4075], ["O", 0.1721, 0.9484, 0.2893], ["O", 0.8245, 0.6671, 0.4861], ["O", 0.5358, 0.6229, 0.4525], ["O", 0.5157, 0.9426, 0.979], ["O", 0.8731, 0.537, 0.7798], ["O", 0.7153, 0.9045, 0.3261], ["O", 0.6715, 0.2314, 0.7702], ["O", 0.5042, 0.507, 0.0372], ["O", 0.5697, 0.2806, 0.9499], ["O", 0.0632, 0.8105, 0.8465], ["O", 0.2204, 0.4051, 0.2283], ["O", 0.1465, 0.2991, 0.8202], ["Hf", 0.0534, 0.3402, 0.1659], ["Hf", 0.2888, 0.5403, 0.6329], ["O", 0.1616, 0.69, 0.0535], ["O", 0.7803, 0.0226, 0.7001], ["O", 0.2674, 0.8821, 0.953], ["O", 0.3876, 0.1156, 0.9611], ["Hf", 0.3996, 0.8831, 0.6048], ["O", 0.6031, 0.7029, 0.0726], ["Hf", 0.6949, 0.8794, 0.6744], ["Hf", 0.3869, 0.971, 0.8482], ["Hf", 0.2511, 0.7054, 0.8862], ["B", 0.0414, 0.474, 0.5405], ["O", 0.0612, 0.3776, 0.4732], ["O", 0.785, 0.9025, 0.0666], ["O", 0.4819, 0.989, 0.1893], ["O", 0.3215, 0.7838, 0.1969], ["B", 0.3846, 0.2166, 0.268], ["O", 0.9754, 0.4923, 0.2105], ["O", 0.9671, 0.7212, 0.1747], ["Hf", 0.5493, 0.9707, 0.3487], ["Hf", 0.0916, 0.087, 0.2076], ["O", 0.4502, 0.2303, 0.1657]]}, "run_times": ["r²SCAN and HSE06 on the channel's crystal in our DFT code (4 atoms): 11 s on 16 vCPUs (Intel Xeon).", "melt, quench and vibrations of the glass with PET-MAD, 6 runs (116 atoms): 1,076 to 4,463 s each on 4 vCPUs (AMD EPYC, Intel Xeon).", "r²SCAN relaxation of the glass in our DFT code, 6 runs (116 atoms): 196 to 1,174 s each on 16 vCPUs (AMD EPYC, Intel Xeon).", "levels of the glass in our DFT code, once with HSE06 and twice with dielectric-dependent PBE0, 6 runs (116 atoms): 834 to 1,668 s each on 16 vCPUs (Intel Xeon).", "melt and quench of the insulator on the channel with PET-MAD, 10 runs (293 atoms): 822 to 1,838 s each on 16 vCPUs (AMD EPYC, Intel Xeon).", "r²SCAN relaxation of the stack in our DFT code, 10 runs (383 atoms): 527 to 938 s each on 16 vCPUs (AMD EPYC, Intel Xeon)."]}